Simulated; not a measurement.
{"series": "A free film of a compound in the phase antipolar orthorhombic (Pbca) with (211) faces, 5 layers of cations thick, at its crystal's own lattice, with 4 × (O replaced by NH) on each face of the cell", "what_changes": "the compound", "about": "These values are gathered from the members' own records, and the series may have further members that aren't given here. A pair of members is compared in the methods that have both. The methods disagree on it if two put it in opposite orders, each by more than any stated margin, and it's otherwise too close to tell if one is within that margin. Signs are counted likewise. A percentage is null where the mean size is within the margin. Agreement between methods doesn't show that they're right.", "quantities": [{"quantity": "the mean surface energy of its two faces, against free NH3 and H2O at 0 K, in J/m²", "methods_and_checks": ["Single points, in VASP unless another code is named, on r²SCAN+rVV10 structures that the learned potential PET-MAD searched, at 0 K with static nuclei. One-shot HSE06 is HSE06's energy and levels on r²SCAN+rVV10's orbitals, without self-consistency. It hasn't been checked against measurements. A search with twice the effort, from another seed, found a lower form, by over 0.02 J/m², in 3 of 34 films with an ending or moved ions that keep their phase. The largest gain was 0.09 J/m², or 8% of their mean surface energy. The records give the forms so found, but a film with no such start may have missed as much."], "members": [{"member": "HfO2", "r²SCAN+rVV10": 2.341, "r²SCAN": 2.102, "PBEsol": 1.934, "LDA": 2.181, "one-shot HSE06": 1.897}, {"member": "ZrO2", "r²SCAN+rVV10": 2.205, "r²SCAN": 1.985, "PBEsol": 1.852, "LDA": 2.093, "one-shot HSE06": 1.827}, {"member": "Hf0.5Zr0.5O2", "r²SCAN+rVV10": 2.27, "r²SCAN": 2.041, "PBEsol": 1.891, "LDA": 2.135, "one-shot HSE06": 1.863}], "agreement": {"margin": 0.02, "all methods": {"on_each_member's_sign": {"agree": 3, "disagree": 0}, "on_each_pair's_order": {"agree": 3, "disagree": 0}}, "r²SCAN against r²SCAN+rVV10": {"on_each_member's_sign": {"agree": 3, "disagree": 0}, "on_each_pair's_order": {"agree": 3, "disagree": 0}, "mean_difference": -0.229, "mean_absolute_difference_as_percent_of_the_mean_size": 10.1, "mean_absolute_difference_in_changes_between_members_as_percent_of_their_mean_size": 14.0}, "PBEsol against r²SCAN+rVV10": {"on_each_member's_sign": {"agree": 3, "disagree": 0}, "on_each_pair's_order": {"agree": 3, "disagree": 0}, "mean_difference": -0.38, "mean_absolute_difference_as_percent_of_the_mean_size": 16.7, "mean_absolute_difference_in_changes_between_members_as_percent_of_their_mean_size": 39.7}, "LDA against r²SCAN+rVV10": {"on_each_member's_sign": {"agree": 3, "disagree": 0}, "on_each_pair's_order": {"agree": 3, "disagree": 0}, "mean_difference": -0.136, "mean_absolute_difference_as_percent_of_the_mean_size": 6.0, "mean_absolute_difference_in_changes_between_members_as_percent_of_their_mean_size": 35.3}, "one-shot HSE06 against r²SCAN+rVV10": {"on_each_member's_sign": {"agree": 3, "disagree": 0}, "on_each_pair's_order": {"agree": 3, "disagree": 0}, "mean_difference": -0.41, "mean_absolute_difference_as_percent_of_the_mean_size": 18.0, "mean_absolute_difference_in_changes_between_members_as_percent_of_their_mean_size": 48.5}}}, {"quantity": "the film's energy over the compound's usual crystal, against free NH3 and H2O at 0 K, in meV per cation", "methods_and_checks": ["Single points, in VASP unless another code is named, on r²SCAN+rVV10 structures that the learned potential PET-MAD searched, at 0 K with static nuclei. One-shot HSE06 is HSE06's energy and levels on r²SCAN+rVV10's orbitals, without self-consistency. It hasn't been checked against measurements. A search with twice the effort, from another seed, found a lower form, by over 0.02 J/m², in 3 of 34 films with an ending or moved ions that keep their phase. The largest gain was 0.09 J/m², or 8% of their mean surface energy. The records give the forms so found, but a film with no such start may have missed as much."], "members": [{"member": "HfO2", "r²SCAN+rVV10": 677.6, "r²SCAN": 631.0, "PBEsol": 582.3, "LDA": 637.8, "one-shot HSE06": 586.5}, {"member": "ZrO2", "r²SCAN+rVV10": 647.6, "r²SCAN": 603.9, "PBEsol": 567.4, "LDA": 621.3, "one-shot HSE06": 573.8}, {"member": "Hf0.5Zr0.5O2", "r²SCAN+rVV10": 660.9, "r²SCAN": 615.8, "PBEsol": 573.6, "LDA": 628.2, "one-shot HSE06": 579.4}], "agreement": {"margin": 3.0, "all methods": {"on_each_member's_sign": {"agree": 3, "disagree": 0}, "on_each_pair's_order": {"agree": 3, "disagree": 0}}, "r²SCAN against r²SCAN+rVV10": {"on_each_member's_sign": {"agree": 3, "disagree": 0}, "on_each_pair's_order": {"agree": 3, "disagree": 0}, "mean_difference": -45.1, "mean_absolute_difference_as_percent_of_the_mean_size": 6.8, "mean_absolute_difference_in_changes_between_members_as_percent_of_their_mean_size": 9.7}, "PBEsol against r²SCAN+rVV10": {"on_each_member's_sign": {"agree": 3, "disagree": 0}, "on_each_pair's_order": {"agree": 3, "disagree": 0}, "mean_difference": -87.6, "mean_absolute_difference_as_percent_of_the_mean_size": 13.2, "mean_absolute_difference_in_changes_between_members_as_percent_of_their_mean_size": 50.3}, "LDA against r²SCAN+rVV10": {"on_each_member's_sign": {"agree": 3, "disagree": 0}, "on_each_pair's_order": {"agree": 3, "disagree": 0}, "mean_difference": -32.9, "mean_absolute_difference_as_percent_of_the_mean_size": 5.0, "mean_absolute_difference_in_changes_between_members_as_percent_of_their_mean_size": 45.0}, "one-shot HSE06 against r²SCAN+rVV10": {"on_each_member's_sign": {"agree": 3, "disagree": 0}, "on_each_pair's_order": {"agree": 3, "disagree": 0}, "mean_difference": -82.1, "mean_absolute_difference_as_percent_of_the_mean_size": 12.4, "mean_absolute_difference_in_changes_between_members_as_percent_of_their_mean_size": 57.7}}}, {"quantity": "the film's gap, in eV", "methods_and_checks": ["Single points, in VASP unless another code is named, on r²SCAN+rVV10 structures that the learned potential PET-MAD searched, at 0 K with static nuclei. One-shot HSE06 is HSE06's energy and levels on r²SCAN+rVV10's orbitals, without self-consistency. The crystals' ionisation energies in HSE06, one-shot or self-consistent, against 9 from photoemission on oxides and GaN: 7% off on average (our mark is 10%), and 3 are too large in size; the changes between them are 71% off (mark 50%), and 24 of 27 go the right way. This missed our marks. A search with twice the effort, from another seed, found a lower form, by over 0.02 J/m², in 3 of 34 films with an ending or moved ions that keep their phase. The largest gain was 0.09 J/m², or 8% of their mean surface energy. The records give the forms so found, but a film with no such start may have missed as much. With hydrogen on the faces, the levels depend on which of several nearly tied arrangements is lowest. In 33 of our first 94 watered films with several forms, those within 0.1 eV of each other differed by over 0.5 eV in the vacuum's step, and by up to 1.9 eV, or 30% of an ionisation energy. One-shot gaps are wider than self-consistent ones by 10% in TiO2, 32% in CeO2, and within 5% of them in our other compounds that had both."], "members": [{"member": "HfO2", "r²SCAN+rVV10": 4.4, "one-shot HSE06": 5.51}, {"member": "ZrO2", "r²SCAN+rVV10": 3.91, "one-shot HSE06": 5.0}, {"member": "Hf0.5Zr0.5O2", "r²SCAN+rVV10": 4.04, "one-shot HSE06": 5.14}], "agreement": {"margin": 0.05, "one-shot HSE06 against r²SCAN+rVV10": {"on_each_member's_sign": {"agree": 3, "disagree": 0}, "on_each_pair's_order": {"agree": 3, "disagree": 0}, "mean_difference": 1.1, "mean_absolute_difference_as_percent_of_the_mean_size": 26.7, "mean_absolute_difference_in_changes_between_members_as_percent_of_their_mean_size": 4.1}}}, {"quantity": "the crystal's ionisation energy through the film's faces, as their mean, in eV", "methods_and_checks": ["Single points, in VASP unless another code is named, on r²SCAN+rVV10 structures that the learned potential PET-MAD searched, at 0 K with static nuclei. One-shot HSE06 is HSE06's energy and levels on r²SCAN+rVV10's orbitals, without self-consistency. The crystals' ionisation energies in HSE06, one-shot or self-consistent, against 9 from photoemission on oxides and GaN: 7% off on average (our mark is 10%), and 3 are too large in size; the changes between them are 71% off (mark 50%), and 24 of 27 go the right way. This missed our marks. A search with twice the effort, from another seed, found a lower form, by over 0.02 J/m², in 3 of 34 films with an ending or moved ions that keep their phase. The largest gain was 0.09 J/m², or 8% of their mean surface energy. The records give the forms so found, but a film with no such start may have missed as much. With hydrogen on the faces, the levels depend on which of several nearly tied arrangements is lowest. In 33 of our first 94 watered films with several forms, those within 0.1 eV of each other differed by over 0.5 eV in the vacuum's step, and by up to 1.9 eV, or 30% of an ionisation energy. One-shot gaps are wider than self-consistent ones by 10% in TiO2, 32% in CeO2, and within 5% of them in our other compounds that had both."], "members": [{"member": "HfO2", "r²SCAN+rVV10": 6.47, "one-shot HSE06": 7.23}, {"member": "ZrO2", "r²SCAN+rVV10": 6.41, "one-shot HSE06": 7.16}, {"member": "Hf0.5Zr0.5O2", "r²SCAN+rVV10": 6.43, "one-shot HSE06": 7.18}], "agreement": {"margin": 0.05, "one-shot HSE06 against r²SCAN+rVV10": {"on_each_member's_sign": {"agree": 3, "disagree": 0}, "on_each_pair's_order": {"agree": 1, "disagree": 0, "too_close_to_tell": 2}, "mean_difference": 0.753, "mean_absolute_difference_as_percent_of_the_mean_size": 11.7, "mean_absolute_difference_in_changes_between_members_as_percent_of_their_mean_size": null}}}, {"quantity": "the energy of the change from the bare film, against free NH3 and H2O at 0 K, in eV for each (O replaced by NH)", "methods_and_checks": ["Single points, in VASP unless another code is named, on r²SCAN+rVV10 structures that the learned potential PET-MAD searched, at 0 K with static nuclei. One-shot HSE06 is HSE06's energy and levels on r²SCAN+rVV10's orbitals, without self-consistency. It hasn't been checked against measurements. A search with twice the effort, from another seed, found a lower form, by over 0.02 J/m², in 3 of 34 films with an ending or moved ions that keep their phase. The largest gain was 0.09 J/m², or 8% of their mean surface energy. The records give the forms so found, but a film with no such start may have missed as much."], "members": [{"member": "HfO2", "r²SCAN+rVV10": 0.98, "r²SCAN": 1.013, "PBEsol": 0.888, "LDA": 0.884, "one-shot HSE06": 0.919}, {"member": "ZrO2", "r²SCAN+rVV10": 1.023, "r²SCAN": 1.053, "PBEsol": 0.937, "LDA": 0.936, "one-shot HSE06": 0.967}, {"member": "Hf0.5Zr0.5O2", "r²SCAN+rVV10": 1.003, "r²SCAN": 1.035, "PBEsol": 0.913, "LDA": 0.91, "one-shot HSE06": 0.945}], "agreement": {"margin": 0.03, "all methods": {"on_each_member's_sign": {"agree": 3, "disagree": 0}, "on_each_pair's_order": {"agree": 1, "disagree": 0, "too_close_to_tell": 2}}, "r²SCAN against r²SCAN+rVV10": {"on_each_member's_sign": {"agree": 3, "disagree": 0}, "on_each_pair's_order": {"agree": 1, "disagree": 0, "too_close_to_tell": 2}, "mean_difference": 0.0317, "mean_absolute_difference_as_percent_of_the_mean_size": 3.2, "mean_absolute_difference_in_changes_between_members_as_percent_of_their_mean_size": null}, "PBEsol against r²SCAN+rVV10": {"on_each_member's_sign": {"agree": 3, "disagree": 0}, "on_each_pair's_order": {"agree": 1, "disagree": 0, "too_close_to_tell": 2}, "mean_difference": -0.0893, "mean_absolute_difference_as_percent_of_the_mean_size": 8.9, "mean_absolute_difference_in_changes_between_members_as_percent_of_their_mean_size": null}, "LDA against r²SCAN+rVV10": {"on_each_member's_sign": {"agree": 3, "disagree": 0}, "on_each_pair's_order": {"agree": 1, "disagree": 0, "too_close_to_tell": 2}, "mean_difference": -0.092, "mean_absolute_difference_as_percent_of_the_mean_size": 9.2, "mean_absolute_difference_in_changes_between_members_as_percent_of_their_mean_size": null}, "one-shot HSE06 against r²SCAN+rVV10": {"on_each_member's_sign": {"agree": 3, "disagree": 0}, "on_each_pair's_order": {"agree": 1, "disagree": 0, "too_close_to_tell": 2}, "mean_difference": -0.0583, "mean_absolute_difference_as_percent_of_the_mean_size": 5.8, "mean_absolute_difference_in_changes_between_members_as_percent_of_their_mean_size": null}}}, {"quantity": "the mean surface stress, in N/m", "methods_and_checks": ["Single points, in VASP unless another code is named, on r²SCAN+rVV10 structures that the learned potential PET-MAD searched, at 0 K with static nuclei. One-shot HSE06 is HSE06's energy and levels on r²SCAN+rVV10's orbitals, without self-consistency. It hasn't been checked against measurements. A search with twice the effort, from another seed, found a lower form, by over 0.02 J/m², in 3 of 34 films with an ending or moved ions that keep their phase. The largest gain was 0.09 J/m², or 8% of their mean surface energy. The records give the forms so found, but a film with no such start may have missed as much."], "members": [{"member": "HfO2", "r²SCAN+rVV10": 3.28}, {"member": "ZrO2", "r²SCAN+rVV10": 2.92}, {"member": "Hf0.5Zr0.5O2", "r²SCAN+rVV10": 3.08}]}]}